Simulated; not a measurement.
{"formula": "MnCoSi", "space_group": "Pnma", "property": "magnetic ground state among collinear orders", "method": {"name": "r²SCAN", "program": "dft", "known_error": "On metals of V to Ni other than oxides and halides in our tests, it told rightly whether a magnet has a net moment or is an antiferromagnet in 82 of 96, made strong magnets' net moments 14% too large on average, and gave moments to 13 of 22 that have no magnetic order."}, "notes": ["The moments are spins alone, and a site's is that within a sphere whose radius is about 0.4 of its atom's shortest bond.", "The polarisation is averaged over about 0.1 eV.", "Moments that are too large can reverse the polarisation's sign, as they do in iron.", "In our tests r²SCAN made most magnetic metals' net moments too large, a few by over half. A weak moment can be several times too large, and even a large one may not be real.", "r²SCAN's large moments on Mn made several metals' volumes over 5% too large in our tests."], "caution": "Some of these results are doubtful; see the notes after them.", "values": {"magnetic_order": "ferromagnetic", "kind_of_order_is_decided_in_this_method": true, "net_moment_μB_per_formula_unit": 3.95, "magnetisation_T": 1.28, "site_moments_μB": {"Mn": 3.36, "Co": 0.83, "Si": -0.1}, "spin_polarisation_at_fermi_level_percent": 1, "list_of_orders": [{"order": "parallel spins", "energy_meV_per_magnetic_atom": 0}, {"order": "spins opposed in none of the Mn–Mn pairs at 3.01 Å, half at 3.14 Å and all at 6.57 Å", "energy_meV_per_magnetic_atom": 84}, {"order": "spins opposed in all of the Mn–Mn pairs at 3.01 Å, none at 3.14 Å and all at 6.57 Å", "energy_meV_per_magnetic_atom": 89}, {"order": "spins opposed in none of the Mn–Mn pairs at 3.01 Å, half at 3.14 Å and none at 6.57 Å", "energy_meV_per_magnetic_atom": 100}]}, "measured": ["The measured magnetic order is antiferromagnetic, in an incommensurate cycloid along the 6.85 Å axis, at 160 K, by neutron diffraction, on a powder (Ding et al., arXiv:2201.09675, 2022).", "The measured ordered moment of its Co atoms is 0.4 μB, at 4.2 K, by neutron diffraction (quoted by Zhang et al., Physical Review B, 2023).", "The measured ordered moment of its Mn atoms is 2.6 μB, at 4.2 K, by neutron diffraction (quoted by Zhang et al., Physical Review B, 2023).", "Another published value of the ordered moment of its Mn atoms is about 2.2 μB, in the non-collinear state (quoted by Barcza et al., arXiv:1003.1206, 2010).", "A real order can be non-collinear, or repeat over a longer distance than any of the few arrangements that are calculated.", "An ordered moment that is measured by neutrons includes the orbital part, and in an antiferromagnet is lowered by zero-point fluctuations of the spins, while a calculated one is the spin within a sphere.", "Measured: ordered moment 2.6 μB (TiNiSi type, for Mn).", "Measured: ordered moment 0.6 μB (TiNiSi type, for Co, approximate).", "Measured: ordered moment 0.9 μB (TiNiSi type, for Co)."], "structure": {"cell": {"a": 5.766, "b": 3.698, "c": 6.749}, "sites": [["Mn", "4c", 0.017, 0.25, 0.187], ["Co", "4c", 0.1612, 0.25, 0.5583], ["Si", "4c", 0.2755, 0.25, 0.8783]], "relaxed_in": "r²SCAN", "starting_structure": "a measured one from the Crystallography Open Database"}, "ground_state": {"method": "r²SCAN", "program": "dft", "energy_above_hull_meV_per_atom": 0}, "notes_on_the_results": {"notes": ["By their coarse meshes of k-points, the list's energies can be several meV off.", "This is the lowest state found from 15 collinear starts. The list's distances and energies, per Mn or Co atom, are from rougher runs with fewer k-points, on the structure relaxed from parallel spins. With the two compared states relaxed and with the full k-points, the best other state lies 78 meV per Mn or Co atom higher. The list leaves out further states, from +107 up.", "It isn't a half-metal: the minority spin has a gap of 0.15 eV, but the Fermi level lies 0.10 eV above it."]}}